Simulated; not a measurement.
{"formula": "Y(OH)3", "space_group": "P6_3/m", "property": "spin–orbit splittings at the band edges", "method": {"name": "r²SCAN with spin–orbit coupling", "program": "dft", "known_error": "In our tests on 11 semiconductors with no atom heavier than tellurium, r²SCAN's split-off energies were typically 5% under the measured ones (in Carrier and Wei, arXiv:cond-mat/0403409), while its gaps are usually too narrow, and its spin splittings have had only one test against measurement (Sakano et al., arXiv:1205.3005)."}, "notes": ["The bands, and so the gap, were made self-consistent with spin–orbit coupling, with no atom moved.", "The crystal has an inversion, which with time reversal keeps every level twofold, so no band's spins are split.", "The remaining notes are on the crystal's structure and ground state.", "The gap in r²SCAN is typically 20 to 30% too narrow, by our tests."], "caution": "The crystal's structure or ground state is in some doubt; see the notes after the results.", "structure": {"cell": {"a": 6.28, "c": 3.532}, "sites": [["Y", "2c", "1/3", "2/3", 0.25], ["O", "6h", 0.396, 0.0846, 0.25], ["H", "6h", 0.2767, 0.1381, 0.25]], "relaxed_in": "r²SCAN", "starting_structure": "a measured one from the Crystallography Open Database"}, "values": {"r²SCAN_gap_without_the_coupling_eV": 4.41, "r²SCAN_gap_with_the_coupling_eV": 4.41, "valence_top_at": "Γ", "conduction_bottom_at": "Γ", "valence_spin_splitting_meV": 0, "valence_spin_splitting_coefficient_α_eV_Å": 0, "conduction_spin_splitting_meV": 0, "conduction_spin_splitting_coefficient_α_eV_Å": 0}, "ground_state": {"method": "r²SCAN", "program": "dft", "energy_above_hull_meV_per_atom": 0, "magnetic_order": "none"}, "notes_on_the_results": {"notes": ["Without the coupling, neither edge is a threefold level that lies clear of the other bands, so no split-off energy is given.", "The remaining notes are on the crystal's structure and ground state.", "Learned potentials relaxed some other structures of this formula and put them higher, and DFT didn't calculate them, so one may still be lower."]}, "run_times": {"this_property": ["r²SCAN+SOC single point with band energies (14 atoms, 112 k-points, with a search for the band edges over many further k-points): 6 s on 16 vCPUs (AMD EPYC)."]}}